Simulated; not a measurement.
{"formula": "LiZr(CO3)(PO4)", "space_group": "P2_1", "property": "refractive index and optical absorption", "method": {"name": "r²SCAN by independent particles, moved to HSE06's gap, without excitons, local fields, phonons or spin–orbit coupling", "program": "dft", "known_error": "In our tests on 54 crystals with direct gaps over 1.2 eV, it missed the refractive index measured below the gap by 3% on average, while Abbe numbers were about a quarter too high, and absorption near the edge was often only half the measured."}, "notes": ["The onsets share the error of HSE06's gap. In our tests on 19 crystals other than halides to which it gave over 6 eV, HSE06 missed the measured gap, mostly an edge of absorption, by 0.65 eV on average, and was usually too narrow.", "Coordinates of k are in the reciprocal axes of the conventional cell.", "The remaining notes are on the crystal's structure and ground state.", "The gap in r²SCAN is typically 20 to 30% too narrow, by our tests."], "values": {"refractive_index_at_long_wavelengths": 1.57, "electronic_permittivity": 2.48, "refractive_index_at_589_nm": 1.59, "refractive_index_at_589_nm_by_polarisation": {"along b": 1.57, "perpendicular to the bc plane": 1.59, "along c": 1.61}, "birefringence_at_long_wavelengths": 0.041, "birefringence_at_589_nm": 0.042, "abbe_number": 50, "onset_of_direct_absorption_at_1_per_μm_eV": 6.38, "onset_above_band_gap_eV": 0.1, "onset_of_direct_absorption_at_10_per_μm_eV": 6.86, "direct_absorption_at_589_nm_per_μm": 0, "efficiency_of_an_ideal_solar_cell_0.5_μm_thick_by_direct_absorption_percent": 0.0}, "structure": {"cell": {"a": 5.96, "b": 6.486, "c": 8.581, "beta": 93.92}, "sites": [["Li", "2a", 0.2337, 0, 0.1426], ["Zr", "2a", 0.2973, 0.5543, 0.6652], ["C", "2a", 0.2541, 0.6351, 0.9558], ["P", "2a", 0.2366, 0.0538, 0.5254], ["O", "2a", 0.017, 0.553, 0.5125], ["O", "2a", 0.0846, 0.5848, 0.8528], ["O", "2a", 0.2292, 0.7166, 0.0817], ["O", "2a", 0.3081, 0.2442, 0.622], ["O", "2a", 0.311, 0.8633, 0.6199], ["O", "2a", 0.3544, 0.0534, 0.3706], ["O", "2a", 0.4479, 0.5929, 0.8978]], "relaxed_in": "r²SCAN", "starting_structure": "a calculated one from the Alexandria database"}, "ground_state": {"method": "r²SCAN", "program": "dft", "energy_above_hull_meV_per_atom": 57, "magnetic_order": "none"}, "notes_on_the_results": {"notes": ["Every transition is moved up by 1.27 eV, which makes the least direct gap 6.37 eV, as in HSE06. The band gap in HSE06 is 6.28 eV, and without phonons nothing is absorbed between the two.", "The transition across r²SCAN's least direct gap, at a point near k = (0.5, 0.3, 0), is weak: its Kane energy 2|p|²/m is 0.02 eV, as a mean over polarisations. That is summed over the 2 transitions within about 0.03 eV of the lowest. The first transition at that point whose mean Kane energy is 1 eV or more lies 0.88 eV higher.", "Some polarisation reaches 1 per μm at 6.37 eV, and at 6.50 eV all of them do, a spread of 0.13 eV. The first polarisation lies at 9° from c and the last along b, 90° apart.", "Up to 13 eV, the mean ε₂, smoothed by 0.1 eV, has 5 peaks, of which the lowest in energy and the most prominent are 2.7 at 7.5 eV, 2.7 at 8.8 eV, 2.8 at 9.4 eV and 2.0 at 12.2 eV."]}, "run_times": {"this_property": ["HSE06 single point with band energies (22 atoms, 24 k-points, bands at 6 k-points): 23 s on 16 vCPUs (Intel Xeon).", "r²SCAN single point with independent-particle optics (22 atoms, 60 k-points, 146 bands, k·p interpolation between the k-points): 2.1 min on 4 vCPUs (Intel Xeon).", "r²SCAN single point with independent-particle optics (22 atoms, 60 k-points, 1 k-point for the optics, 54 empty bands): 60 s on 4 vCPUs (Intel Xeon).", "Together these used 19 vCPU-minutes."]}}